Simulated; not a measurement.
{"series": "AlH2* + CuI* → AlH2I* + Cu*, on the clean faces of conductors", "what_changes": "the face", "about": "These values are gathered from the members' own records, and the series may have further members that aren't given here. A pair of members is compared in the methods that have both. The methods disagree on it if two put it in opposite orders, each by more than any stated margin, and it's otherwise too close to tell if one is within that margin. Signs are counted likewise. A percentage is null where the mean size is within the margin. Agreement between methods doesn't show that they're right.", "quantities": [{"quantity": "the reaction's energy, in eV", "methods_and_checks": ["Plane-wave PAW DFT. rev-vdW-DF2 made the structures and vibrations, from starts that learned potentials proposed, and r²SCAN+rVV10, optB88-vdW and RPBE are single points on those structures. optB88-vdW is close kin to rev-vdW-DF2, so their agreement shows little, and RPBE has no dispersion, so it binds large fragments too weakly. A star marks what is adsorbed. Each fragment is alone in its cell on a clean face, where a film that grows is crowded and rough. Energies are electronic, with no zero-point energy unless they say so. Against 9 binding energies of H, O and small molecules on Ru, Rh and Ir, derived from measurements, the mean absolute error was 0.33 eV (29% of the mean size) in rev-vdW-DF2, 0.49 (43%) in r²SCAN+rVV10, 0.33 (29%) in optB88-vdW and 0.29 (25%) in RPBE. In rev-vdW-DF2, all of them were too strong. RPBE's error is mostly that of NH₃ and two alkanes, which it binds too weakly or not at all. In rev-vdW-DF2, 7 differences between them of over 0.2 eV (0.61 on average) were 25% off, and 100% had the right sign. So rev-vdW-DF2 missed our pass mark (0.2 eV and 25%, with differences under 50% off and 85% right in sign). Trends between faces are barely tested. No measured case had a halogen, a precursor or a large ligand, or was on Mo or a compound. In all 26 whole reactions that were checked against tabulated enthalpies (of metal halides, carbonyls and RuO₄), all four methods put the way from the gaseous precursor to the film too far uphill, by a mean 1.6 to 1.9 eV a molecule (47% to 57% of the mean size). Their spread doesn't show this error, and how it's shared among the steps is unknown."], "members": [{"member": "Cu(111)", "rev-vdW-DF2": -0.01, "r²SCAN+rVV10": 0.05, "optB88-vdW": -0.02, "RPBE": -0.02}, {"member": "η₂-CuAl(001)", "rev-vdW-DF2": 0.42, "r²SCAN+rVV10": 0.54, "optB88-vdW": 0.37, "RPBE": 0.25}, {"member": "θ-CuAl₂(001)", "note": "Cu* moves distant atoms of the slab by up to 0.63 Å, so its energy may include a change of the face itself.", "rev-vdW-DF2": 0.27, "r²SCAN+rVV10": 0.13, "optB88-vdW": 0.24, "RPBE": 0.37}, {"member": "θ-CuAl₂(101)", "rev-vdW-DF2": 0.02, "r²SCAN+rVV10": 0.1, "optB88-vdW": -0.02, "RPBE": -0.14}], "agreement": {"margin": 0.05, "all methods but RPBE": {"on_each_member's_sign": {"agree": 2, "disagree": 0, "too_close_to_tell": 2}, "on_each_pair's_order": {"agree": 4, "disagree": 0, "too_close_to_tell": 2}}, "all methods": {"on_each_member's_sign": {"agree": 2, "disagree": 1, "too_close_to_tell": 1}, "on_each_pair's_order": {"agree": 3, "disagree": 1, "too_close_to_tell": 2}}, "r²SCAN+rVV10 against rev-vdW-DF2": {"on_each_member's_sign": {"agree": 2, "disagree": 0, "too_close_to_tell": 2}, "on_each_pair's_order": {"agree": 4, "disagree": 0, "too_close_to_tell": 2}, "mean_difference": 0.03, "mean_absolute_difference_as_percent_of_the_mean_size": 55.6, "mean_absolute_difference_in_changes_between_members_as_percent_of_their_mean_size": 51.9}, "optB88-vdW against rev-vdW-DF2": {"on_each_member's_sign": {"agree": 2, "disagree": 0, "too_close_to_tell": 2}, "on_each_pair's_order": {"agree": 5, "disagree": 0, "too_close_to_tell": 1}, "mean_difference": -0.0325, "mean_absolute_difference_as_percent_of_the_mean_size": 18.1, "mean_absolute_difference_in_changes_between_members_as_percent_of_their_mean_size": 8.4}, "RPBE against rev-vdW-DF2": {"on_each_member's_sign": {"agree": 2, "disagree": 0, "too_close_to_tell": 2}, "on_each_pair's_order": {"agree": 4, "disagree": 1, "too_close_to_tell": 1}, "mean_difference": -0.06, "mean_absolute_difference_as_percent_of_the_mean_size": 61.1, "mean_absolute_difference_in_changes_between_members_as_percent_of_their_mean_size": 62.3}}}, {"quantity": "the barrier, as the rise from the reactants to the highest of them, the top and the products, in eV", "methods_and_checks": ["Plane-wave PAW DFT. rev-vdW-DF2 made the structures and vibrations, from starts that learned potentials proposed, and r²SCAN+rVV10, optB88-vdW and RPBE are single points on those structures. optB88-vdW is close kin to rev-vdW-DF2, so their agreement shows little, and RPBE has no dispersion, so it binds large fragments too weakly. A star marks what is adsorbed. Each fragment is alone in its cell on a clean face, where a film that grows is crowded and rough. Energies are electronic, with no zero-point energy unless they say so. Against 15 barriers of small molecules on Ru, Rh, Ir and NiAl, derived from measurements (three are those of functionals that match molecular beams, one of them RPBE), the mean absolute error was 0.41 eV (46% of the mean size) in rev-vdW-DF2, 0.50 (55%) in r²SCAN+rVV10, 0.35 (39%) in optB88-vdW and 0.16 (18%) in RPBE. On average rev-vdW-DF2 put the 7 from the gas 0.56 eV (77%) too low, the 5 splittings on the surface 0.29 eV (31%) too low and the 3 recombinations 0.28 eV (22%) too high. In rev-vdW-DF2, 29 differences between them of over 0.2 eV (0.87 on average) were 58% off, and 86% had the right sign. So rev-vdW-DF2 missed our pass mark (0.2 eV and 25%, with differences under 50% off and 85% right in sign). RPBE met it. Trends between faces are barely tested. No measured case had a halogen, a precursor or a large ligand, or was on Mo or a silicide. In all 26 whole reactions that were checked against tabulated enthalpies (of metal halides, carbonyls and RuO₄), all four methods put the way from the gaseous precursor to the film too far uphill, by a mean 1.6 to 1.9 eV a molecule (47% to 57% of the mean size). Their spread doesn't show this error, and how it's shared among the steps is unknown."], "members": [{"member": "Cu(111)", "rev-vdW-DF2": 0.09, "r²SCAN+rVV10": 0.13, "optB88-vdW": 0.08, "RPBE": 0.14}, {"member": "η₂-CuAl(001)", "rev-vdW-DF2": 0.5, "r²SCAN+rVV10": 0.6, "optB88-vdW": 0.47, "RPBE": 0.45}, {"member": "θ-CuAl₂(001)", "note": "Cu* moves distant atoms of the slab by up to 0.63 Å, so its energy may include a change of the face itself. The top moves an atom of the slab by 0.97 Å, so it doesn't simply lie on the face as that was cut.", "rev-vdW-DF2": 0.49, "r²SCAN+rVV10": 0.42, "optB88-vdW": 0.46, "RPBE": 0.61}, {"member": "θ-CuAl₂(101)", "rev-vdW-DF2": 0.24, "r²SCAN+rVV10": 0.41, "optB88-vdW": 0.2, "RPBE": 0.19}], "agreement": {"margin": 0.05, "all methods but RPBE": {"on_each_member's_sign": {"agree": 4, "disagree": 0}, "on_each_pair's_order": {"agree": 4, "disagree": 0, "too_close_to_tell": 2}}, "all methods": {"on_each_member's_sign": {"agree": 4, "disagree": 0}, "on_each_pair's_order": {"agree": 3, "disagree": 1, "too_close_to_tell": 2}}, "r²SCAN+rVV10 against rev-vdW-DF2": {"on_each_member's_sign": {"agree": 4, "disagree": 0}, "on_each_pair's_order": {"agree": 4, "disagree": 0, "too_close_to_tell": 2}, "mean_difference": 0.06, "mean_absolute_difference_as_percent_of_the_mean_size": 28.8, "mean_absolute_difference_in_changes_between_members_as_percent_of_their_mean_size": 52.7}, "optB88-vdW against rev-vdW-DF2": {"on_each_member's_sign": {"agree": 4, "disagree": 0}, "on_each_pair's_order": {"agree": 5, "disagree": 0, "too_close_to_tell": 1}, "mean_difference": -0.0275, "mean_absolute_difference_as_percent_of_the_mean_size": 8.3, "mean_absolute_difference_in_changes_between_members_as_percent_of_their_mean_size": 6.1}, "RPBE against rev-vdW-DF2": {"on_each_member's_sign": {"agree": 4, "disagree": 0}, "on_each_pair's_order": {"agree": 4, "disagree": 0, "too_close_to_tell": 2}, "mean_difference": 0.0175, "mean_absolute_difference_as_percent_of_the_mean_size": 20.5, "mean_absolute_difference_in_changes_between_members_as_percent_of_their_mean_size": 41.2}}}]}